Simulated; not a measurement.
{"formula": "MnF2", "space_group": "P4_2/mnm", "property": "sound speeds, the Debye temperature, and rough estimates of the thermal conductivity", "method": {"name": "Christoffel's equation for sound, starting from the crystal as relaxed in LAK", "program": "VASP 6.6.1", "run_in": "LAK", "by_quantity": ["Debye temperature, longitudinal speed of sound, transverse speed of sound: LAK, from the elastic constants"], "in_general": "The elastic constants, from strained cells in the ground state's own method, give the speeds and the Debye temperature. Cahill's model gives the conductivity of a glass, and Slack's formula a rough one for the crystal, with no scattering calculated and the anharmonicity guessed from Poisson's ratio. In our test on 51 measured crystals, with r²SCAN's elastic constants, Slack's was typically off by a factor of 2.6, either way. The ground state's own program gives the stresses. Our own scripts fit the elastic constants to them, and apply the published formulas."}, "structure": {"cell": {"a": 4.879, "c": 3.314}, "sites": [["Mn", "2a", 0, 0, 0], ["F", "4f", 0.3039, 0.3039, 0]], "relaxed_in": "LAK", "starting_structure": "a measured one from the Crystallography Open Database"}, "values": {"longitudinal_sound_speed_of_a_polycrystal_in_km/s": 5.88, "shear_sound_speed_of_a_polycrystal_in_km/s": 2.56, "Debye_mean_of_the_sound_speeds_in_km/s": 2.77, "highest_sound_speed_in_any_direction_in_km/s": 6.75, "lowest_sound_speed_in_any_direction_in_km/s": 1.18, "acoustic_impedance_of_a_polycrystal_in_MRayl": 23.0, "Debye_temperature_from_the_elastic_constants_in_K": 349, "least_lattice_thermal_conductivity_at_300_K_by_Cahill's_model_in_W/(m_K)": 0.95, "lattice_thermal_conductivity_at_300_K_by_Slack's_formula_in_W/(m_K)": 1.5}, "notes_on_the_results": {"notes": ["Sound, from the elastic constants by VASP's LAK: in a polycrystal 5.88 km/s lengthwise and 2.56 in shear, from a bulk modulus of 101 GPa, a shear modulus of 25.6 GPa and a density of 3.91 g/cm³. Its acoustic impedance is 23.0 MRayl.", "The three waves' speeds in km/s are 5.29, 4.35 and 2.61 along a; 6.73, 2.61 and 2.61 along c. Over all directions they range from 1.18 to 6.75.", "Debye temperature: 349 K, from a mean speed of 2.77 km/s, which is over the single crystal's directions and weights the slowest waves most.", "Cahill's model gives 0.95 W/(m K) at 300 K for the conductivity that its lattice would have as a glass, which is roughly the least that it could have.", "Slack's formula gives 1.5 W/(m K) at 300 K, for 6 atoms in the primitive cell and a Grüneisen parameter of 2.44, which is only guessed from Poisson's ratio, 0.38. No scattering of phonons was calculated."]}, "run_times": {"this_calculation": ["The learned potential PET-OMat, finite-difference Hessian to precondition DFT's relaxation, 5 runs (6 atoms): 8 to 9 s each on 4 vCPUs (AMD EPYC), summing to 43 s.", "VASP, LAK relaxation in a fixed cell for the elastic constants, 5 runs (6 atoms, 216 k-points, spin-polarised): from 2.0 min (2 steps) to 10 min (8 steps) on 16 vCPUs, summing to 24 min.", "Together these used 6.5 vCPU-hours."]}}